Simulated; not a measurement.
{"formula": "Fr2ScF5", "space_group": "P4/mmm", "property": "band gap", "method": {"name": "HSE06, without phonons or spin–orbit coupling, but for the values that name the coupling", "program": "dft"}, "notes": ["The change that spin–orbit coupling makes to the gap is from HSE06 made self-consistent with it.", "The remaining notes are on the crystal's structure and ground state.", "Nearly all the compounds of Fr from which the hull is built are copies of like elements' compounds, so a missing competing phase is likelier than usual."], "values": {"band_gap_eV": 7.77, "gap_type": "indirect", "valence_top_at": "M", "conduction_bottom_at": "Γ", "least_direct_gap_eV": 7.93, "least_direct_gap_at": "Γ", "band_gap_with_spin_orbit_eV": 7.52, "gap_type_with_spin_orbit": "direct, or nearly so", "least_direct_gap_with_spin_orbit_eV": 7.52}, "structure": {"cell": {"a": 6.839, "c": 4.153}, "sites": [["Fr", "2e", 0, 0.5, 0.5], ["Sc", "1a", 0, 0, 0], ["F", "1b", 0, 0, 0.5], ["F", "4j", 0.2065, 0.2065, 0]], "relaxed_in": "r²SCAN", "starting_structure": "a guess, made by putting other elements into another crystal's structure, with its cell estimated from like compounds, by learned potentials and a fit to DFT's volumes"}, "ground_state": {"method": "r²SCAN", "program": "dft", "energy_above_hull_meV_per_atom": 0, "band_gap_eV": 6.72, "band_gap_with_spin_orbit_eV": 6.63, "magnetic_order": "none"}, "notes_on_the_results": {"on_the_method": {"known_error": "In our tests on 19 halides to which it gave over 6 eV, HSE06 was 2 eV narrower than the measured gap on average."}}, "run_times": {"this_property": ["HSE06 single point with band energies (8 atoms, 45 k-points, bands at 6 k-points): 9 s on 16 vCPUs (Intel Xeon).", "HSE06 single point (8 atoms, 16 k-points): 5 s on 16 vCPUs (AMD EPYC).", "HSE06+SOC single point (8 atoms, 16 k-points): 75 s on 16 vCPUs (AMD EPYC).", "Together these used 24 vCPU-minutes."]}}